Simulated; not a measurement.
{"formula": "Li3OsO4", "space_group": "P2/c", "property": "orbital make-up of the electronic states", "method": {"name": "r²SCAN, with Löwdin's projections of the states", "program": "our DFT code", "known_error": "In our tests on 61 crystals, our DFT code and VASP agreed within 0.05 eV on a centre and 1 point on a share nine times in ten, but another choice of orbitals often changes a share by 10 to 60% of itself, and typically moves a centre by 0.1 eV, or by 0.3 for an early metal's d and 0.7 for a metal's p."}, "notes": ["Our DFT code projects the states on free atoms' orbitals, made orthogonal by Löwdin's method, and our own script averages over energy, so counts and shares are approximate.", "A shell's centre is the mean energy of the middle 80% of its filled states, over all its element's atoms, and its marks are the means around their 10% and 90% points. Its count includes its share of the bonds, so a formally empty shell has one too.", "What a shell has below the lowest energy that is counted, as in the 2s bands of N, O and F, is left out, so its count can be short.", "Energies are from the valence-band top, and states are counted down to −12 eV. A shell may have gaps between its marks, so its centre is a mean and needn't be a level. Weight in a distant band can pull a mark far out, and the centre too.", "The shares of the highest filled and the lowest empty state are means over any states that are degenerate with them. Those within 0.3 eV can differ, since a flatter band nearby can outweigh that state.", "The rest of the states lies in shells that aren't named, such as most elements' outer s, or in no orbital, as between the atoms. Most metals' empty p shells aren't projected on, so their neighbours' counts and shares take in part of that weight.", "These states are calculated without spin–orbit coupling, which would split Os 5d.", "The remaining notes are on the crystal's structure and ground state.", "With spin–orbit coupling a gap in r²SCAN is usually too narrow, so it needn't be nearer the real one than the gap without.", "The magnetic orders were compared without spin–orbit coupling, which is strong on Os, and can change which is lowest.", "r²SCAN can choose the wrong magnetic order, or give one to a crystal that really has none."], "caution": "The crystal's structure or ground state is in some doubt; see the notes after the results.", "values": {"filled_shells": {"Os 5d": {"electrons_per_atom": 5.3, "centre_eV": -4.41, "lower_mark_eV": -7.0, "upper_mark_eV": -0.2}, "O 2p": {"electrons_per_atom": 5.1, "centre_eV": -3.83, "lower_mark_eV": -6.6, "upper_mark_eV": -1.5}}, "shares_within_0.3_eV_of_the_valence_band_top_percent": {"O 2p": 49, "Os 5d": 48, "the rest": 3}, "shares_within_0.3_eV_of_the_conduction_band_bottom_percent": {"Os 5d": 65, "O 2p": 31, "the rest": 3}, "shares_of_the_highest_filled_state_percent": {"O 2p": 50, "Os 5d": 48, "the rest": 2}, "shares_of_the_lowest_empty_state_percent": {"Os 5d": 68, "O 2p": 29, "the rest": 4}}, "structure": {"cell": {"a": 5.088, "b": 5.909, "c": 5.105, "beta": 109.88}, "sites": [["Li", "2e", 0, 0.0949, 0.25], ["Li", "2e", 0, 0.6392, 0.25], ["Li", "2f", 0.5, 0.8834, 0.25], ["Os", "2f", 0.5, 0.3575, 0.25], ["O", "4g", 0.2575, 0.1376, 0.0186], ["O", "4g", 0.2742, 0.39, 0.4963]], "relaxed_in": "r²SCAN", "starting_structure": "a calculated one from the Open Quantum Materials Database"}, "ground_state": {"method": "r²SCAN", "program": "our DFT code", "energy_above_hull_meV_per_atom": 9, "magnetic_order": "antiferromagnetic"}, "notes_on_the_results": {"notes": ["The remaining notes are on the crystal's structure and ground state.", "The crystal lies 9 meV per atom above another structure of this formula, one from our own calculations in space group P-1.", "Without a U, the gap in r²SCAN of a compound with moments on an open d shell can be several times too narrow."]}, "run_times": {"this_property": ["Our DFT code, r²SCAN single point with density of states (32 atoms, 75 k-points, 660-point k-mesh for the density of states, spin-polarised): 40 s on 16 vCPUs (AMD EPYC)."]}}